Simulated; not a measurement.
{"material": "amorphous SiO₂/largely crystalline HfO₂ with an oxide layer of 75% Po and 25% Ta", "family": "dipole layers between amorphous silica and largely crystalline hafnia", "design": {"dopant": "Po", "codopant": "Ta", "share": 25}, "added_cations_1e14_per_cm2": {"Po": 5.44, "Ta": 1.81}, "method": "Learned potentials made this structure. NEP89 quenched the two films, and PET-MAD relaxed them, and then, with every mass set to 25 u, melted the middle of the stack at 5000 K, held it at 3200 K for 4.5 ps, cooled it to 1400 K in 9 ps and then to 100 K, and relaxed it. r²SCAN at 500 eV (PAW, Γ point, dipole correction) then relaxed it for up to 12 steps, towards 0.12 eV/Å. Atoms tagged 0 stayed where the potentials put them, and those tagged 2 moved as one body. The undoped stacks' and crystalline oxides' values were calculated beforehand in the DFT code, with the same PAW files. A threshold shift is the vacuum step of a blank, which is the same stack with a layer of HfO₂, less this stack's.", "check_against_measurements": "This method missed its check: for six elements, differences between mean shifts were 0.32 V off, where 0.25 was allowed and predicting no change gives 0.44. That supports a large change's direction, and not its size. The other quantities are unchecked. No measured shift was compared for Po.", "limits": "There is no silicon channel, gate metal or fixed charge, and the layer was put at the interface by hand. The potentials have no explicit long-range electrostatics. PET-MAD's energies favour large dipoles more than r²SCAN's do, so it probably exaggerates differences between layers. The slab's free faces can set its gap. The melt's height is fixed by an assumed volume for each oxide, which the added thickness mostly repeats.", "note": "This is one small glass. Its step scatters from glass to glass by 0.6 to 1.2 V, depending on the layer, so only the mean of many is a prediction. A state's shares are as the DFT code divides it among the atoms, and another division would give other shares.", "zero_of_the_shifts": "The blank only adds HfO₂ to HfO₂, which should shift nothing, yet its vacuum step lies 0.26 ± 0.05 V from that of the stack with no layer, for an unknown cause. So the zero of these shifts is unsure by about that much, and those from the blank were mostly more negative than the measured ones.", "threshold_shift_of_all_cells_V": {"mean": -0.857, "standard_error": 0.063, "cells": 126, "mean_from_the_stack_with_no_layer": -0.587}, "r2SCAN": {"vacuum_step_hafnia_less_silica_eV": -1.526, "slab_gap_eV": 3.025, "highest_filled_state_shares": {"O": 0.96, "Si": 0.0, "Hf": 0.02, "Ta": 0.0, "Po": 0.02}, "lowest_empty_state_shares": {"O": 0.47, "Si": 0.01, "Hf": 0.05, "Ta": 0.0, "Po": 0.46}, "threshold_shift_V": 0.138, "largest_force_left_eV_per_angstrom": 0.029, "dopants": {"Po": {"effective_coordination_number": 3.39, "oxygen_bond_angstrom": 2.057, "share_of_its_oxygens_on_Si": 0.35, "share_of_its_oxygens_on_Hf": 0.55}, "Ta": {"effective_coordination_number": 5.26, "oxygen_bond_angstrom": 1.951, "share_of_its_oxygens_on_Si": 0.2, "share_of_its_oxygens_on_Hf": 0.6}}, "Si_O_Si_bridges": 42, "oxygens_on_one_Si": 12, "O_O_bonds": 0}, "structure_from_the_learned_potentials": {"cell_angstrom": [10.5, 10.5, 29.0], "elements": "O O O Si O O Si Si O O O O O O Si O O Si Si O O O Si O O Si Si Si Si O O O Si Si O O O O O O O O O Si O Si O O O O O O Si Si Si O Si O Si O Si O O Si O Si Si O O O O O O O Hf O O O Hf O O O Hf O O O O Hf Hf Hf O Hf Hf Hf O Hf Hf O Hf O Hf Hf O O O Hf Hf O O O O O Hf O O O Hf O O O Hf Hf O Hf O Hf Hf O O O O O O O O O Hf O O O O O O O O Ta O O Po O O Ta Po O O Po Po O O O Po O O O O O O O Po", "tags": "0010101110110011100001100000111101010111100011001100110001111111000011002121222112111212221121211121112122122111121222122221211111122211222212121111111111111111111111111", "positions_angstrom": [[1.993, 1.491, 8.629], [4.124, 2.274, 7.232], [1.814, 8.633, 12.184], [9.264, 4.665, 5.708], [8.615, 8.96, 9.903], [5.684, 2.677, 5.201], [4.642, 9.904, 9.297], [4.613, 2.35, 10.489], [8.033, 0.828, 10.063], [8.797, 4.752, 7.263], [7.096, 6.918, 10.178], [0.809, 5.847, 9.624], [2.145, 7.383, 7.692], [10.11, 0.345, 8.385], [6.626, 5.421, 10.452], [10.208, 8.546, 13.93], [3.695, 3.316, 9.514], [0.971, 0.713, 7.622], [4.201, 2.12, 5.627], [4.209, 0.537, 5.264], [8.827, 8.846, 5.718], [2.686, 9.464, 15.765], [8.687, 10.31, 8.992], [0.707, 1.694, 6.339], [6.186, 9.282, 5.697], [2.077, 8.446, 6.46], [9.853, 7.606, 6.028], [4.667, 9.713, 6.085], [7.822, 2.309, 10.613], [2.697, 5.976, 11.444], [7.608, 4.887, 11.63], [6.725, 4.747, 8.96], [0.854, 7.152, 8.657], [7.772, 3.853, 12.87], [7.365, 2.613, 7.332], [4.107, 5.005, 13.536], [4.688, 10.034, 7.674], [3.37, 9.14, 9.959], [0.279, 6.521, 12.226], [0.905, 8.436, 9.704], [1.631, 10.144, 18.4], [10.065, 7.369, 7.654], [2.804, 2.816, 5.054], [7.881, 3.848, 8.249], [4.598, 0.907, 9.817], [9.561, 8.731, 15.431], [1.689, 9.894, 7.064], [1.978, 3.761, 7.33], [4.39, 3.283, 18.353], [5.124, 5.323, 11.032], [3.549, 8.567, 5.784], [7.71, 10.076, 7.721], [1.915, 9.243, 10.685], [1.152, 5.515, 11.223], [2.926, 2.761, 8.199], [8.186, 3.61, 5.035], [1.425, 3.113, 5.945], [5.966, 9.193, 9.851], [7.208, 8.455, 10.567], [8.834, 10.197, 15.445], [4.113, 5.867, 12.18], [3.8, 2.301, 11.908], [6.205, 2.67, 10.66], [0.878, 7.734, 13.138], [9.304, 6.249, 5.291], [7.235, 2.443, 5.709], [7.643, 9.903, 6.11], [7.726, 0.898, 5.419], [8.639, 3.214, 9.527], [0.921, 4.014, 11.707], [0.268, 4.088, 5.375], [0.856, 7.983, 5.476], [8.398, 4.852, 23.912], [6.118, 1.716, 15.899], [1.854, 3.099, 23.536], [1.811, 1.403, 20.289], [8.396, 1.352, 23.908], [0.382, 10.1, 22.151], [9.769, 8.349, 22.438], [4.28, 1.346, 20.135], [9.688, 10.084, 18.476], [0.38, 3.101, 22.149], [5.409, 1.429, 18.304], [6.977, 1.296, 20.041], [7.053, 4.85, 20.01], [3.105, 10.107, 21.953], [7.113, 8.335, 19.46], [1.854, 10.1, 23.539], [1.855, 6.598, 23.532], [7.105, 6.599, 23.54], [3.412, 2.74, 15.135], [2.946, 3.195, 19.774], [4.52, 8.352, 22.435], [3.104, 10.083, 19.852], [3.149, 8.352, 23.905], [8.121, 10.163, 19.817], [8.419, 6.494, 19.736], [7.193, 0.182, 17.784], [7.101, 3.099, 23.537], [3.804, 1.031, 17.202], [8.153, 3.042, 19.831], [3.08, 6.705, 19.811], [0.706, 1.35, 23.965], [9.563, 4.782, 20.186], [3.149, 4.849, 23.903], [9.768, 1.35, 22.437], [0.446, 1.31, 18.9], [5.957, 8.353, 23.965], [5.63, 3.098, 22.147], [2.202, 7.485, 17.963], [9.506, 1.321, 20.358], [1.621, 8.325, 20.151], [0.356, 4.636, 18.171], [3.107, 6.601, 21.949], [4.784, 6.676, 18.512], [5.633, 6.601, 22.15], [4.516, 1.349, 22.437], [0.708, 4.852, 23.962], [1.836, 5.03, 19.558], [8.356, 10.1, 21.954], [7.104, 10.1, 23.537], [9.766, 4.85, 22.438], [8.399, 8.35, 23.91], [5.014, 3.761, 14.783], [0.708, 8.347, 23.963], [5.746, 4.787, 18.484], [7.744, 5.729, 15.805], [4.327, 7.374, 15.868], [6.629, 6.336, 14.145], [9.49, 8.345, 20.269], [1.58, 2.892, 18.213], [8.355, 6.6, 21.954], [0.383, 6.599, 22.143], [5.956, 4.85, 23.962], [4.817, 9.807, 18.574], [1.783, 7.084, 14.344], [4.52, 4.85, 22.433], [5.954, 1.349, 23.963], [3.102, 3.095, 21.95], [3.147, 1.351, 23.913], [4.274, 4.906, 20.281], [8.352, 3.103, 21.953], [4.139, 8.361, 20.421], [5.635, 10.101, 22.144], [1.484, 5.245, 16.537], [2.513, 7.701, 16.033], [0.252, 8.469, 16.539], [2.409, 0.616, 13.797], [2.307, 1.179, 15.837], [9.6, 2.884, 18.357], [6.916, 3.005, 18.173], [0.414, 8.473, 18.661], [5.919, 8.134, 13.785], [7.378, 6.203, 17.856], [8.593, 4.501, 14.127], [8.034, 1.426, 16.366], [1.803, 1.844, 12.288], [6.403, 3.302, 13.512], [8.43, 2.54, 12.106], [5.946, 4.754, 16.287], [0.384, 4.629, 14.826], [4.535, 7.435, 12.526], [8.381, 7.632, 15.669], [7.15, 8.666, 12.19], [1.52, 0.311, 10.919], [10.101, 6.668, 18.504], [0.52, 2.664, 14.952], [9.479, 4.826, 16.428], [5.885, 8.264, 17.767]]}, "structure_after_r2SCAN": {"cell_angstrom": [10.5, 10.5, 29.0], "elements": "O O O Si O O Si Si O O O O O O Si O O Si Si O O O Si O O Si Si Si Si O O O Si Si O O O O O O O O O Si O Si O O O O O O Si Si Si O Si O Si O Si O O Si O Si Si O O O O O O O Hf O O O Hf O O O Hf O O O O Hf Hf Hf O Hf Hf Hf O Hf Hf O Hf O Hf Hf O O O Hf Hf O O O O O Hf O O O Hf O O O Hf Hf O Hf O Hf Hf O O O O O O O O O Hf O O O O O O O O Ta O O Po O O Ta Po O O Po Po O O O Po O O O O O O O Po", "tags": "0010101110110011100001100000111101010111100011001100110001111111000011002121222112111212221121211121112122122111121222122221211111122211222212121111111111111111111111111", "positions_angstrom": [[1.993, 1.491, 8.629], [4.124, 2.274, 7.232], [1.882, 8.603, 12.116], [9.264, 4.665, 5.708], [8.638, 8.914, 9.841], [5.684, 2.677, 5.201], [4.648, 9.931, 9.285], [4.648, 2.378, 10.451], [8.098, 0.789, 10.078], [8.797, 4.752, 7.263], [6.956, 6.974, 10.075], [0.82, 5.799, 9.547], [2.145, 7.383, 7.692], [10.11, 0.345, 8.385], [6.626, 5.452, 10.373], [10.211, 8.479, 13.732], [3.701, 3.34, 9.5], [0.971, 0.713, 7.622], [4.201, 2.12, 5.627], [4.209, 0.537, 5.264], [8.827, 8.846, 5.718], [2.753, 9.415, 15.495], [8.706, 10.284, 8.972], [0.707, 1.694, 6.339], [6.186, 9.282, 5.697], [2.077, 8.446, 6.46], [9.853, 7.606, 6.028], [4.667, 9.713, 6.085], [7.862, 2.281, 10.556], [2.729, 5.979, 11.33], [7.717, 4.951, 11.462], [6.712, 4.746, 8.909], [0.854, 7.152, 8.657], [7.819, 3.919, 12.706], [7.365, 2.613, 7.332], [4.101, 5.075, 13.48], [4.688, 10.034, 7.674], [3.39, 9.118, 9.905], [0.292, 6.478, 12.085], [0.9, 8.416, 9.703], [1.822, 10.109, 18.079], [10.065, 7.369, 7.654], [2.804, 2.816, 5.054], [7.881, 3.848, 8.249], [4.518, 0.924, 9.821], [9.614, 8.758, 15.226], [1.689, 9.894, 7.064], [1.978, 3.761, 7.33], [4.558, 3.249, 17.995], [5.165, 5.25, 11.019], [3.549, 8.567, 5.784], [7.71, 10.076, 7.721], [1.946, 9.236, 10.628], [1.196, 5.478, 11.12], [2.926, 2.761, 8.199], [8.186, 3.61, 5.035], [1.425, 3.113, 5.945], [5.996, 9.314, 9.874], [7.217, 8.481, 10.509], [9.03, 10.283, 15.183], [4.136, 5.89, 12.095], [3.871, 2.359, 11.888], [6.252, 2.64, 10.562], [0.902, 7.684, 12.984], [9.304, 6.249, 5.291], [7.235, 2.443, 5.709], [7.643, 9.903, 6.11], [7.726, 0.898, 5.419], [8.676, 3.2, 9.488], [1.012, 3.987, 11.652], [0.268, 4.088, 5.375], [0.856, 7.983, 5.476], [8.603, 4.815, 23.572], [6.29, 1.778, 15.581], [2.058, 3.062, 23.196], [1.995, 1.346, 19.986], [8.6, 1.315, 23.568], [0.587, 10.063, 21.811], [9.973, 8.312, 22.098], [4.457, 1.332, 19.774], [9.863, 10.064, 18.17], [0.585, 3.064, 21.809], [5.579, 1.402, 17.928], [7.154, 1.276, 19.72], [7.24, 4.814, 19.731], [3.31, 10.07, 21.613], [7.287, 8.32, 19.162], [2.059, 10.063, 23.199], [2.059, 6.561, 23.192], [7.31, 6.562, 23.2], [3.348, 2.807, 14.876], [3.142, 3.145, 19.449], [4.725, 8.315, 22.095], [3.295, 10.036, 19.525], [3.353, 8.315, 23.565], [8.292, 10.156, 19.498], [8.6, 6.459, 19.424], [7.38, 0.195, 17.441], [7.306, 3.062, 23.197], [4.04, 0.976, 16.767], [8.332, 3.011, 19.509], [3.255, 6.665, 19.487], [0.91, 1.314, 23.625], [9.751, 4.724, 19.832], [3.353, 4.812, 23.563], [9.973, 1.313, 22.097], [0.64, 1.258, 18.603], [6.162, 8.316, 23.625], [5.835, 3.062, 21.807], [2.361, 7.433, 17.653], [9.685, 1.295, 20.03], [1.815, 8.293, 19.832], [0.525, 4.577, 17.896], [3.312, 6.564, 21.609], [4.942, 6.64, 18.185], [5.838, 6.564, 21.81], [4.72, 1.312, 22.097], [0.912, 4.816, 23.622], [2.023, 4.98, 19.256], [8.561, 10.063, 21.614], [7.308, 10.063, 23.197], [9.971, 4.813, 22.098], [8.603, 8.313, 23.57], [5.05, 3.747, 14.615], [0.912, 8.31, 23.623], [5.914, 4.756, 18.212], [7.861, 5.752, 15.549], [4.495, 7.396, 15.552], [6.76, 6.358, 13.904], [9.681, 8.321, 19.933], [1.77, 2.829, 17.914], [8.56, 6.563, 21.614], [0.588, 6.562, 21.803], [6.161, 4.813, 23.622], [5.006, 9.8, 18.261], [1.798, 6.988, 14.166], [4.724, 4.813, 22.093], [6.159, 1.312, 23.623], [3.306, 3.058, 21.61], [3.352, 1.314, 23.573], [4.469, 4.856, 19.939], [8.557, 3.066, 21.613], [4.343, 8.314, 20.072], [5.839, 10.064, 21.804], [1.65, 5.126, 16.264], [2.671, 7.659, 15.752], [0.326, 8.44, 16.295], [2.528, 0.57, 13.603], [2.423, 1.147, 15.587], [9.768, 2.809, 18.008], [7.098, 2.998, 17.855], [0.565, 8.441, 18.362], [5.974, 8.123, 13.639], [7.529, 6.183, 17.604], [8.676, 4.508, 13.956], [8.203, 1.487, 16.069], [1.885, 1.84, 12.165], [6.401, 3.443, 13.276], [8.469, 2.562, 12.037], [6.075, 4.774, 16.033], [0.503, 4.54, 14.622], [4.588, 7.457, 12.381], [8.369, 7.738, 15.516], [7.236, 8.67, 12.126], [1.521, 0.291, 10.869], [10.294, 6.623, 18.23], [0.499, 2.581, 14.818], [9.616, 4.875, 16.192], [6.05, 8.231, 17.517]]}, "run_times": ["melt and quench of 2 cells with the learned potential PET-MAD, 64 runs (169 atoms): 2,143 to 4,948 s each on 4 vCPUs (AMD EPYC, Intel Xeon).", "r²SCAN relaxation, 128 runs (169 atoms): 543 to 2,041 s each on 16 vCPUs (AMD EPYC, Intel Xeon).", "HSE06 single point, 4 runs (169 atoms): 779 to 1,603 s each on 16 vCPUs (AMD EPYC)."]}